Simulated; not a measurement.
{"formula": "CuInS2", "space_group": "I-42d", "property": "a calculation that gave no result", "of": "the paramagnet's gap, local moments and mass enhancement, from its d electrons' repulsion", "method": {"name": "DFT+DMFT, starting from the crystal as relaxed in r²SCAN", "program": "Quantum ESPRESSO 7.5", "settings": {"double_counting": "fixed", "bands": "pbesol", "kelvin": 600, "anion_u": true}, "in_general": "Dynamical mean-field theory solves open d shells' density–density repulsion by quantum Monte Carlo, without magnetic order, spin–orbit coupling or correlations between atoms. It starts from DFT, with a fixed U lowering anions' p levels. U is from linear response (±0.5 eV), and J 70% of the atom's. Gaps are mostly within 1 eV of measurement (Fe₂O₃'s is nearly doubled), γ within about threefold. Some Mott insulators stay metallic. This calculation starts from PBEsol's bands. In our tests its gaps on r²SCAN's and PBEsol's bands differed by up to about 0.8 eV, either way. On r²SCAN's its γ was lower in 9 of 10 metals, typically by 15%, and so further below measurement in 8. On r²SCAN's bands over a third of the high-spin oxides of Mn, Fe and Co didn't settle, and so got no values. On PBEsol's, the fluoride MnF₂'s gap is 2 to 4 eV too narrow. Quantum ESPRESSO gives the bands and U. TRIQS gives the orbitals and lattice sums, and w2dynamics the Monte Carlo, which TRIQS repeats. Our own scripts run the loop, fit the self-energy, and derive gaps, masses and γ."}, "notes": ["Its times may leave out other runs that it had begun."], "structure": {"cell": {"a": 5.521, "c": 11.132}, "sites": [["Cu", "4a", 0, 0, 0], ["In", "4b", 0, 0, 0.5], ["S", "8d", 0.2217, 0.25, 0.125]], "relaxed_in": "r²SCAN", "starting_structure": "a measured one from the Crystallography Open Database"}, "notes_on_the_results": {"notes": ["In PBEsol without spin, the d shell of Cu has under 0.25 states in the nearest 1.5 eV of the filled bands or of the empty ones. That is this method's cut-off, so it finds no open shell to correlate."]}, "run_times": {"this_calculation": ["Quantum ESPRESSO, PBEsol ground state with its orbital projections (8 atoms): 26 s on 16 vCPUs (AMD EPYC)."]}}